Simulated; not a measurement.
{"formula": "C12H12ClCuN4O4S4", "space_group": "P-1", "property": "band gap", "method": {"name": "HSE06, without phonons or spin–orbit coupling, but for the values that name the coupling", "program": "dft", "known_error": "In our tests on 80 compounds of Cu or Ag, HSE06 missed the measured gap by 0.35 eV on average, and was usually too narrow."}, "notes": ["Coordinates of k are in the reciprocal axes of the conventional cell."], "values": {"band_gap_eV": 3.2, "gap_type": "indirect", "valence_top_at": "Γ", "conduction_bottom_at": "zone-boundary point k = (0, 0.5, 0)", "least_direct_gap_eV": 3.23, "least_direct_gap_at": "zone-boundary point k = (0, 0.5, 0)", "band_gap_with_spin_orbit_eV": 3.17}, "structure": {"cell": {"a": 7.433, "b": 7.532, "c": 16.018, "alpha": 95.82, "beta": 90.6, "gamma": 91.38}, "sites": [["Cu", "2i", 0.2087, 0.2487, 0.2531], ["C", "2i", 0.1255, 0.7582, 0.8626], ["C", "2i", 0.1741, 0.7594, 0.1509], ["C", "2i", 0.186, 0.9259, 0.3561], ["C", "2i", 0.2141, 0.6111, 0.3621], ["C", "2i", 0.2083, 0.7836, 0.4053], ["C", "2i", 0.215, 0.8098, 0.4931], ["C", "2i", 0.2622, 0.7035, 0.6538], ["C", "2i", 0.3164, 0.1773, 0.4945], ["C", "2i", 0.2952, 0.7763, 0.9031], ["C", "2i", 0.3111, 0.788, 0.9905], ["C", "2i", 0.3282, 0.3233, 0.0169], ["C", "2i", 0.4442, 0.7857, 0.8502], ["O", "2i", 0.1665, 0.2958, 0.6863], ["O", "2i", 0.2257, 0.0977, 0.7888], ["O", "2i", 0.3016, 0.4054, 0.816], ["O", "2i", 0.4668, 0.2221, 0.7162], ["N", "2i", -0.0108, 0.7437, 0.8264], ["N", "2i", 0.1679, 0.045, 0.3165], ["N", "2i", 0.2189, 0.4705, 0.3254], ["N", "2i", 0.4322, 0.2084, 0.1931], ["H", "2i", 0.0493, 0.7779, 0.1853], ["H", "2i", 0.1673, 0.7996, 0.6814], ["H", "2i", 0.2146, 0.6209, 0.1483], ["H", "2i", 0.2109, 0.2397, 0.4612], ["H", "2i", 0.2399, 0.3804, 0.9724], ["H", "2i", 0.278, 0.8488, 0.1807], ["H", "2i", 0.2562, 0.5837, 0.6864], ["H", "2i", 0.3787, 0.2739, 0.5421], ["H", "2i", 0.2533, 0.2284, 0.0507], ["H", "2i", 0.3899, 0.4292, 0.0599], ["H", "2i", 0.3983, 0.7611, 0.6564], ["H", "2i", 0.4179, 0.1226, 0.4513], ["S", "2i", 0.1156, 0.8172, 0.0478], ["S", "2i", 0.199, 0.6231, 0.5475], ["S", "2i", 0.2292, 1.0078, 0.5559], ["S", "2i", 0.5034, 0.7824, 0.0497], ["Cl", "2i", 0.2914, 0.2546, 0.7519]], "relaxed_in": "r²SCAN+rVV10", "starting_structure": "a measured one from the Crystallography Open Database"}, "ground_state": {"method": "r²SCAN+rVV10", "program": "dft", "energy_above_hull_meV_per_atom": 544, "band_gap_eV": 2.17, "magnetic_order": "none"}, "notes_on_the_results": {"notes": ["The gap with spin–orbit coupling is HSE06's, less the 0.03 eV that the coupling takes from the gap in r²SCAN on this structure.", "The remaining notes are on the crystal's structure and ground state.", "Its volume ends 7% smaller than in the measured structure from which it began. The calculation leaves out thermal and zero-point expansion."]}, "run_times": {"this_property": ["HSE06 single point with band energies (76 atoms, 8 k-points, bands at 5 k-points): 43 s on 32 vCPUs (AMD EPYC).", "r²SCAN single point, 2 runs (76 atoms): 14 s (12 k-points) and 25 s (50 k-points) on 16 vCPUs (AMD EPYC).", "r²SCAN single point with band energies, 3 runs (76 atoms, 12 k-points): from 21 s (bands at 30 k-points) to 31 s (bands at 56 k-points) on 16 vCPUs (AMD EPYC), summing to 79 s.", "r²SCAN+SOC single point with band energies (76 atoms, 12 k-points, with a search for the band edges over many further k-points): 44 s on 16 vCPUs (AMD EPYC).", "Together these used 66 vCPU-minutes.", "Of these, the runs added for a study of the band edges with spin–orbit coupling (methods run: r²SCAN, r²SCAN+SOC) used 43 vCPU-minutes.", "A calculation may also rest on runs that weren't added for it."]}}